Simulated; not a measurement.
{"step": "Rh(CH2CHCH2)(CO)2* → Rh(CH2CHCH)(CO)2* + H*", "covered_by": "NH*, 8 in the cell, or 7.5 a nm²", "face": "Rh(211)", "about": "Part of a network of reactions for the thermal atomic layer deposition of Rh on itself. The slab was cut from the crystal at rev-vdW-DF2's lattice (a = 3.811 Å), and is 8.4 Å thick, with its lowest 50% of atoms held. It has (111) terraces three atoms wide, between (100) steps. In rev-vdW-DF2's tests of this slab with Cl, CO and an adatom, a finer k-mesh than the energies' moved an energy of adsorption by up to 0.02 eV (1.3%), a wider cell (where the site was the same) by 0.006 eV (0.4%), and more held layers by 0.03 eV (1.7%), where the percentages are of those energies' mean size. The clean slab has no moment in rev-vdW-DF2, but r²SCAN+rVV10 has a magnetic state that is 2 meV an atom lower, which isn't used.", "method": "Plane-wave PAW DFT in our DFT code. rev-vdW-DF2 made the structures and vibrations, from starts that learned potentials proposed, and r²SCAN+rVV10, optB88-vdW and RPBE are single points on those structures. optB88-vdW is close kin to rev-vdW-DF2, so their agreement shows little. RPBE has no dispersion, so it binds large fragments too weakly, to the slab and to each other. A star marks what is adsorbed. Energies are electronic, with no zero-point energy unless they say so. PET-MAD ran with D3 dispersion. The slab is Rh72, with its lowest 36 atoms held, in a cell of 1.07 nm² by 25 Å, with a dipole correction. Its k-mesh is 2×2 shifted for structures and 3×3 for energies, which are extrapolated from a Gaussian smearing of 0.2 eV. Each energy had a search for lower electronic states. rev-vdW-DF2's also tested for a magnet, and the other methods have spin only where it found one. In a bond or a structure the slab's atoms are marked (s) and the layer's (l), and z is from the slab's highest atom under the layer alone. Atoms count as bonded within 1.22 times the sum of their covalent radii plus 0.1 Å, and hollows of different stacking aren't told apart. Wavenumbers are with the slab held still, so by the reduced mass the stretch of a bond to one of its atoms is too low, by up to about half where that atom is much the lighter. The layer is held still too, so the stretch of a heavy atom's bond to one of its light atoms can be several times too low. The layer's copies are spectators, and whatever the equation names is added to them. Every structure has that same count, which stay whole on the slab but are arranged anew, and its energy is taken against the layer alone, as its own search arranged it, which needn't be the lowest way. What is added can squeeze the spectators into the rest of a small cell, which can cost more than on a wide face at this coverage. Only a metal atom that is added, bare or in a complex, may bond to spectators, and not if one of its ligands is their like. Any other bond to one counts as another species, and so as another step. Whether such a layer would form, or last at a process's temperature, isn't tested here. Each reactant and product is at its lowest found, in a cell of its own with the whole layer. But Rh(CH2CHCH2)(CO)2* was sought by landing the free molecule, so a lower form may lie behind a barrier. A path may pass through such a form, and the values still count from the given one.", "the_layer_alone_in_rev-vdW-DF2": {"copies_by_their_bonds": {"N to 3 Rh": 4, "N to 4 Rh": 4}}, "search": "The learned potential PET-MAD began 18 scans and 40 guesses with the bonds half made, tried tops in 64 further arrangements of the spectators, and refined the lowest. DFT tried 1 of its lowest paths, and a lower one may exist. Moves between sites, of the spectators too, are taken to be faster than the step.", "known_errors": ["Against 15 barriers of small molecules on Ru, Rh, Ir and NiAl, derived from measurements (three are those of functionals that match molecular beams, one of them RPBE), the mean absolute error was 0.41 eV (46% of the mean size) in rev-vdW-DF2, 0.50 (55%) in r²SCAN+rVV10, 0.35 (39%) in optB88-vdW and 0.16 (18%) in RPBE. On average rev-vdW-DF2 put the 7 from the gas 0.56 eV (77%) too low, the 5 splittings on the surface 0.29 eV (31%) too low and the 3 recombinations 0.28 eV (22%) too high. In rev-vdW-DF2, 29 differences between them of over 0.2 eV (0.87 on average) were 58% off, and 86% had the right sign. So rev-vdW-DF2 missed our pass mark (0.2 eV and 25%, with differences under 50% off and 85% right in sign). RPBE met it. Trends between faces are barely tested. No measured case had a halogen, a precursor or a large ligand, or was on Mo or a silicide.", "In all 26 whole reactions that were checked against tabulated enthalpies (of metal halides, carbonyls and RuO₄), all four methods put the way from the gaseous precursor to the film too far uphill, by a mean 1.6 to 1.9 eV a molecule (47% to 57% of the mean size). Their spread doesn't show this error, and how it's shared among the steps is unknown.", "That check is of clean faces. Among spectators only two values were checked, water's binding among O on Ru and CO's barrier to burning among O on Rh (with 0.44 of a layer, against the measured 0.5), and the mean absolute error was 0.18 eV (20% of the mean size) in rev-vdW-DF2, 0.33 (37%) in r²SCAN+rVV10, 0.18 (21%) in optB88-vdW and 0.27 (30%) in RPBE. These are too few for a pass.", "A lower arrangement may exist. A fragment that is no step's reactant has seldom had such a start.", "Of 161 random states and tops on covered faces, a search twice as long from another seed found one lower by over 0.1 eV for 29 (18%), by 1.12 eV at most, and only a higher one for 25. It found one for 1 of the 2 that had none.", "In 14 random cases with no spin in the narrower cells, VASP's r²SCAN+rVV10 gave the saddles' heights over their two ends within 0.008 eV of this program's on average (1.0% of their mean size), and 0.04 eV at worst."], "outcome": "The top is a saddle that was converged on DFT's forces, with a negative curvature along its mode. DFT relaxations from its two sides gave the structures before and after it. Those could stop at 0.05 eV/Å, so either may be a shelf and no true minimum.", "top_above_the_reactants_eV": {"covered": {"rev-vdW-DF2": 1.09, "r²SCAN+rVV10": 1.08, "optB88-vdW": 1.18, "RPBE": 1.2, "range": "0.12 eV, 11% of their mean size (0.10 eV without RPBE)"}, "clean": {"rev-vdW-DF2": 0.38, "r²SCAN+rVV10": 0.4, "optB88-vdW": 0.41, "RPBE": 0.44}}, "top_above_the_free_molecule_eV": {"covered": {"rev-vdW-DF2": -1.11, "r²SCAN+rVV10": -1.64, "optB88-vdW": -0.98, "RPBE": 1.19, "range": "2.83 eV, 230% of their mean size (0.66 eV without RPBE)", "signs": "differ, but only by RPBE's"}, "clean": {"rev-vdW-DF2": -3.91, "r²SCAN+rVV10": -4.5, "optB88-vdW": -3.76, "RPBE": -1.86}}, "rise_of_the_top_from_the_clean_face_eV": {"rev-vdW-DF2": 2.8, "r²SCAN+rVV10": 2.86, "optB88-vdW": 2.79, "RPBE": 3.05, "range": "0.26 eV, 9% of their mean size (0.07 eV without RPBE)", "signs": "agree"}, "entrance": "PET-MAD pressed the molecule through the layer onto the slab and lifted it off in several ways, and DFT relaxed only the highest point of the lowest one or two, with the height of its centre held and springs that keep its bonds from stretching far, which can raise it. A point whose layer then moved by over 0.8 Å is passed over, so the easiest way in may be lower. It lay 3.2 Å from the slab, and at -0.32 eV against the free molecule in rev-vdW-DF2. So no clear barrier over the gas was seen, but the potential may hide one further in.", "rates": {"about": "By transition-state theory, at kT/h over the highest in free energy of the top and the two sides, with no tunnelling, diffusion or count of equivalent paths. Where two fragments meet, a constant is per site, and is to be multiplied by both coverages. The adsorbate's atoms vibrate harmonically on a rigid slab, with imaginary modes and those under 50 cm⁻¹ raised to that, which understates the entropy of what is loosely bound. They leave out the layer's own vibrations and the entropy of its arrangements. The products apart have no energy here, so no rise to them is counted.", "°C": [200, 300, 400], "forward": {"rev-vdW-DF2_zero_point_change_to_the_top_eV": -0.12, "rev-vdW-DF2_prefactor_over_the_top_at_300_°C_per_s": "3.5e+12", "log10_rate_constant_per_s": {"rev-vdW-DF2": [2.2, 4.0, 5.4], "r²SCAN+rVV10": [2.3, 4.2, 5.4], "optB88-vdW": [1.3, 3.3, 4.7], "RPBE": [1.1, 3.1, 4.5], "range": [1.2, 1.1, 0.9], "range_without_RPBE": [1.0, 0.9, 0.7]}}, "from_the_gas": {"about": "Of an ideal gas that is trapped at every collision, and then either leaves or takes this step, on 15 sites a nm². It assumes a free way to where the path begins, which may be a ready hole in the layer, so the real chance may be orders of magnitude lower.", "collisions_per_site_and_s_at_10_Pa": [5700.0, 5200.0, 4800.0], "log10_chance_per_collision_if_the_way_in_is_free": {"rev-vdW-DF2": [0.0, 0.0, 0.0], "r²SCAN+rVV10": [0.0, 0.0, 0.0], "optB88-vdW": [0.0, 0.0, -0.1], "RPBE": [-19.1, -17.0, -15.4], "range": [19.1, 17.0, 15.4], "range_without_RPBE": [0.0, 0.0, 0.1]}}}, "in_rev-vdW-DF2": {"apart": {"Rh(CH2CHCH2)(CO)2*": "Rh to 5 Rh; C to 1 Rh (×4)"}, "along_the_path": {"before": {"eV_against_the_top_on_the_structures_mesh": -1.09, "parting_C2–H4_Å": 1.1, "bonded": "Rh to 5 Rh; C to 1 Rh (×4)"}, "top": {"eV_against_the_top_on_the_structures_mesh": 0.0, "parting_C2–H4_Å": 1.67, "bonded": "Rh to 5 Rh; C to 2 Rh; H to 1 Rh; C to 1 Rh (×3)"}, "after": {"eV_against_the_top_on_the_structures_mesh": -0.41, "parting_C2–H4_Å": 2.3, "bonded": "Rh to 5 Rh; C to 2 Rh; H to 2 Rh; C to 1 Rh (×3)"}}, "at_the_top": {"bonds_to_the_slab_Å": {"Rh1–Rh(s)": [2.62, 2.65, 2.68, 2.77, 2.79], "C2–Rh(s)": [2.01, 2.13], "H4–Rh(s)": [1.59], "C5–Rh(s)": [2.25], "C10–Rh(s)": [2.12], "C12–Rh(s)": [2.04]}, "own_bonds_Å": {"C2–C5": 1.42, "Rh1–C7": 2.16, "C5–C7": 1.47, "Rh1–C10": 1.92, "C10–O11": 1.19, "Rh1–C12": 1.93, "C12–O13": 1.19}, "bader_charge_e": -0.57, "bader_charges_e": {"Rh1": 0.34, "C2": -0.21, "C5": -0.06, "C7": -0.1, "C10": 0.8, "O11": -1.14, "C12": 0.81, "O13": -1.14}, "work_function_eV": {"the_layer_alone": 3.67, "with_it": 4.18}, "wavenumbers_cm-1": "575i 87 92 106 127 129 174 213 217 231 282 339 374 393 421 448 465 491 498 506 545 655 736 805 932 970 994 1081 1153 1203 1360 1420 1727 1755 1938 2938 2981 3014 3045", "to_the_nearest_spectators_Å": ["O11–H(l) 2.09", "O13–H(l) 2.17", "H4–H(l) 2.69"], "structure_Å": "Rh1 0.00 0.00 0.80; C2 1.60 -2.55 1.18; H3 2.28 -1.71 1.04; H4 2.83 -3.67 1.26; C5 0.58 -2.36 2.15; H6 0.07 -3.21 2.61; C7 0.40 -0.99 2.67; H8 1.33 -0.54 3.04; H9 -0.41 -0.87 3.40; C10 1.08 1.47 1.39; O11 1.46 2.01 2.37; C12 -1.71 0.57 1.48; O13 -2.20 1.31 2.27; Rh(s) -1.07 0.82 -1.64; Rh(s) 1.01 -0.83 -1.64; Rh(s) 1.32 1.70 -0.70; Rh(s) -0.20 -2.54 0.05; Rh(s) -2.49 -0.69 0.08; Rh(s) 1.90 -4.21 0.09; H(l) 2.87 3.54 2.11; H(l) -2.65 3.00 0.98; H(l) 5.49 -3.90 0.91"}}, "notes": ["The two faces' tops are bound in unlike ways, so their difference includes a change of path."], "run_times": ["a search for a fragment's layers with the learned potential PET-MAD (120 atoms): 2,578 s on 16 vCPUs (AMD EPYC).", "anneals by molecular dynamics, and relaxations with a learned potential, and not DFT (88 atoms): 106 s on one shared H100.", "relaxations with a learned potential, and not DFT (88 atoms): 1 s on one shared H100.", "rev-vdW-DF2 relaxation of a slab in our DFT code, 5 runs (88 atoms): 80 to 131 s each on 16 vCPUs (AMD EPYC, Intel Xeon).", "rev-vdW-DF2 single point on a slab in our DFT code, with a search for lower electronic states, 3 runs (88 to 101 atoms): 72 to 659 s each on 16 vCPUs (AMD EPYC, Intel Xeon).", "a search for a fragment's poses with the learned potential PET-MAD (85 atoms): 1,250 s on 16 vCPUs (AMD EPYC).", "a search for a step's saddles with the learned potential PET-MAD, 2 runs (85 to 101 atoms): 883 to 1,357 s each on 16 vCPUs (AMD EPYC, Intel Xeon).", "a search for a fragment's poses among spectators with the learned potential PET-MAD (101 atoms): 1,185 s on 16 vCPUs (AMD EPYC).", "rev-vdW-DF2 search for a saddle and its ends in our DFT code, with the learned potential PET-MAD choosing the steps (101 atoms): 577 s on 16 vCPUs (AMD EPYC).", "r²SCAN+rVV10 single point on a slab in our DFT code, with a search for lower electronic states, 2 runs (88 to 101 atoms): 348 to 679 s each on 16 vCPUs (AMD EPYC, Intel Xeon).", "optB88-vdW single point on a slab in our DFT code, with a search for lower electronic states, 2 runs (88 to 101 atoms): 73 to 121 s each on 16 vCPUs (AMD EPYC, Intel Xeon).", "RPBE single point on a slab in our DFT code, with a search for lower electronic states, 2 runs (88 to 101 atoms): 64 s each on 16 vCPUs (AMD EPYC, Intel Xeon).", "rev-vdW-DF2 force constants of an adsorbate by finite differences in our DFT code, 3 runs (101 atoms): 524 to 1,212 s each on 16 vCPUs (AMD EPYC, Intel Xeon)."]}